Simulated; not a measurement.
{"formula": "SrTaO2N", "space_group": "C222_1", "property": "Bader charges", "method": {"name": "r²SCAN, with Bader's analysis of the density", "program": "our DFT code", "known_error": "In our tests on over 100 crystals, our DFT code's and VASP's mean charges of an element differed by 0.01 e in the median, and by about 0.3 e at most, in perchlorates, where our DFT code's match a calculation with all the electrons."}, "notes": ["A Bader charge is not an oxidation state: in a salt it's usually smaller, and in an alloy it also counts how the atoms share the space.", "Our own script averages the atoms' charges, and gives any maximum of the density on a bond between two like atoms of a non-metal or metalloid to those atoms.", "The values leave out spin–orbit coupling.", "The remaining notes are on the crystal's structure and ground state.", "The gap in r²SCAN is typically 20 to 30% too narrow, by our tests.", "With spin–orbit coupling a gap in r²SCAN is usually too narrow, so it needn't be nearer the real one than the gap without."], "values": {"mean_charges_e": {"Sr": 1.6, "Ta": 2.83, "O": -1.38, "N": -1.67}, "mean_basin_volumes_Å3": {"Sr": 15.9, "Ta": 9.3, "O": 12.9, "N": 14.3}}, "structure": {"cell": {"a": 7.966, "b": 8.061, "c": 8.138}, "sites": [["Sr", "8c", 0.2427, 0.0011, 0.2494], ["Ta", "8c", 0.0008, 0.2586, 0.9912], ["O", "4a", 0.9606, 0, 0], ["O", "4b", 0, 0.2375, 0.25], ["O", "8c", 0.249, 0.2124, 0.9997], ["N", "4a", 0.5342, 0, 0], ["N", "4b", 0, 0.7558, 0.25]], "relaxed_in": "r²SCAN", "starting_structure": "a calculated one from the Open Quantum Materials Database"}, "ground_state": {"method": "r²SCAN", "program": "our DFT code", "energy_above_hull_meV_per_atom": 0, "magnetic_order": "none"}, "run_times": {"this_property": ["Our DFT code, r²SCAN single point with Bader charges (20 atoms, 150 k-points): 66 s on 4 vCPUs (Intel Xeon)."]}}